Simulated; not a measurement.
{"formula": "CsCrO3Cl", "space_group": "Pnma", "property": "band gap", "method": {"name": "HSE06, without phonons or spin–orbit coupling, but for the values that name the coupling", "program": "dft", "known_error": "We have no test on chromates, and in our tests on 35 oxides of other early transition metals with wide gaps, HSE06 lay 1.0 eV above the measured edge of absorption on average."}, "notes": ["The chromate ion also absorbs light below this gap, by an excitation within the ion, so the gap is no edge of absorption.", "Coordinates of k are in the reciprocal axes of the conventional cell."], "values": {"band_gap_eV": 4.39, "gap_type": "indirect, but nearly direct", "valence_top_at": "Γ", "conduction_bottom_at": "zone-boundary point k = (0, 0.5, 0.5)", "least_direct_gap_eV": 4.41, "least_direct_gap_at": "Γ", "band_gap_with_spin_orbit_eV": 4.39}, "structure": {"cell": {"a": 9.88, "b": 6.018, "c": 8.779}, "sites": [["Cs", "4c", 0.2086, 0.25, 0.1171], ["Cr", "4c", 0.0166, 0.25, 0.7363], ["Cl", "4c", 0.1084, 0.25, 0.5101], ["O", "4c", 0.3558, 0.25, 0.7834], ["O", "8d", 0.0643, 0.0312, 0.8249]], "relaxed_in": "r²SCAN", "starting_structure": "a calculated one from the Materials Project"}, "ground_state": {"method": "r²SCAN", "program": "dft", "energy_above_hull_meV_per_atom": 0, "band_gap_eV": 3.12, "magnetic_order": "none"}, "notes_on_the_results": {"notes": ["Spin–orbit coupling doesn't change the gap in r²SCAN on this structure, and so is taken not to change HSE06's."]}, "run_times": {"this_property": ["HSE06 single point with band energies (24 atoms, 12 k-points, bands at 6 k-points): 37 s on 16 vCPUs (AMD EPYC).", "r²SCAN+SOC single point with band energies (24 atoms, 24 k-points, with a search for the band edges over many further k-points): 30 s on 16 vCPUs (Intel Xeon).", "Together these used 18 vCPU-minutes.", "Of these, the runs added for a study of the band edges with spin–orbit coupling (methods run: r²SCAN+SOC) used 8.0 vCPU-minutes.", "A calculation may also rest on runs that weren't added for it."]}}